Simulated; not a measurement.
{"material": "MgCu₂ on ZnO(10-10)", "family": "contacts to zinc oxide and gallium oxide", "design": {"semiconductor": "ZnO", "face": "(10-10)", "contact": "MgCu2"}, "name": "MgCu₂ on ZnO(10-10)", "semiconductor": "ZnO", "semiconductor_face": "(10-10)", "contact": "MgCu2", "contact_structure": "relaxed from COD 1524810", "contact_space_group": "Fd-3m", "spin": "none, so any magnetic order is left out", "terminating_element": null, "segregated_element": null, "method": "Periodic cells of alternating semiconductor and contact, each with two interfaces and its own orientation of the contact, which takes the strain. The learned potential PET-MAD chose each cell's endings and arrangement. Our DFT code then relaxed all but the semiconductor's middle in r²SCAN (PAW, 480 eV). A barrier joins r²SCAN's Fermi level to the bulk's HSE06 band edges through the electrostatic potential in that middle, with spin–orbit coupling in the valence edge. It and the interface energy are means of the cell's two interfaces. The interface energy is against the bulk semiconductor and the strained contact, whose strain energy is the learned potential's, at the chemical potentials given, which are in the middle of any range that is left free, and against the pure element for any added atoms. That with no reservoir has each cell at the potentials that favour it least, of those that the two crystals allow. A relaxation has settled once its forces are under 0.12 eV/Å and the next step promises under 0.03 eV, or once they are under 0.35 eV/Å and two steps have gained under 0.03 eV.", "check_against_measurements": {"summary": "This method failed its comparison with measurements on such contacts. Against published electron barriers of 28 contacts on ZnO and β-Ga₂O₃, it was 0.57 eV off (root mean square), and 0.28 eV too low on average. The difference between two contacts was 0.75 eV off, which is worse than the 0.25 eV of predicting none, as it makes barriers vary with the metal far more than measured ones do. Compounds and interface energies are unchecked. That comparison came before the search was made to favour stoichiometric faces, and a rerun of most of its cases was still worse than predicting none. The calculated gaps of ZnO and β-Ga₂O₃ are only 2.50 and 4.19 eV, against a measured 3.35 (as quoted in Allen's thesis, University of Canterbury, 2008) and 4.88 (as quoted by Mock et al., Physical Review B 96, 245205, 2017), so hole barriers are probably too low. So these values are this method's, and aren't known to be a real contact's.", "properties": {}}, "notes": ["every interface is clean and at 0 K; the search lets the outer 3 to 4 Å of each crystal mix, which for a reactive metal can take up most or all of the contact, as that may be only 11 Å thick", "the search is short and can miss the lowest arrangement, and the barriers have no image lowering or band bending", "the k-mesh is shifted to leave out the zone's centre, so states at a band's very edge aren't sampled; a negative barrier means that the Fermi level lies in the band, and its size is rough", "VASP supplied the band edges' small steps from the k-mesh to the true extrema, and the spin–orbit shift", "in choosing the cells, any more or less O than a stoichiometric face has was priced at whichever end of the semiconductor's range of chemical potentials favours it least"], "caution": "Some of these results are doubtful; see the notes after them.", "electron_barrier_eV": -0.02, "hole_barrier_eV": 2.52, "hse06_band_gap_eV": 2.5, "interface_energy_J_per_m2": -2.61, "interface_energy_with_no_reservoir_J_per_m2": -0.9, "values_are": "means over the cells", "cells_without_a_result": 0, "barrier_standard_error_eV": 0.27, "barrier_standard_error_is": "from the 0.27 eV by which such a contact's cells usually scatter", "chemical_potentials_against_the_elements_eV": {"Zn": -1.64, "O": -1.64, "Mg": -0.19, "Cu": -0.1}, "cells": [{"contact_face": "(110)", "contact_strains_percent": [6.2, -6.9], "area_angstrom2": 33.8, "formula": "Cu21Mg14O32Zn28", "electron_barrier_eV": -0.02, "hole_barrier_eV": 2.52, "interface_energy_J_per_m2": -2.61, "rough_electron_barriers_at_the_semiconductors_upper_and_lower_faces_from_the_field_in_its_middle_eV": [0.1, -0.13], "k_mesh": [6, 4, 1], "largest_force_eV_per_angstrom": 0.075, "relaxation_settled": true, "thickest_mixed_layer_angstrom": 2.6, "contact_atoms": 35, "contact_atoms_over_3.6_angstrom_from_the_semiconductors": 20, "structure_from_the_learned_potential": {"lattice_angstrom": [[0.0, 5.226, 0.0], [-6.478, 0.0, 0.0], [-2.557, 0.008, 35.977]], "species": ["Cu", "Mg", "Cu", "Mg", "Cu", "Cu", "Cu", "Zn", "Mg", "Mg", "O", "O", "O", "O", "Zn", "Mg", "Zn", "O", "Zn", "O", "O", "O", "Zn", "Zn", "Zn", "O", "Zn", "O", "Zn", "O", "Zn", "O", "Zn", "O", "Zn", "O", "Zn", "O", "Zn", "O", "Zn", "O", "Zn", "O", "Zn", "O", "Zn", "O", "Zn", "O", "Zn", "O", "Zn", "O", "Zn", "O", "Zn", "Zn", "O", "O", "O", "Zn", "O", "Zn", "Zn", "Mg", "O", "O", "Mg", "O", "O", "Zn", "Cu", "Mg", "Cu", "Cu", "Cu", "Cu", "Cu", "Mg", "Mg", "Cu", "Cu", "Cu", "Cu", "Mg", "Mg", "Cu", "Cu", "Cu", "Cu", "Mg", "Mg", "Cu", "Cu"], "cartesian_positions_angstrom": [[-4.834, 2.045, -14.234], [-0.708, 3.448, -14.216], [-4.848, 4.682, -14.08], [-2.458, 0.798, -13.93], [-3.106, 3.439, -13.057], [-6.476, 0.749, -12.862], [-5.329, 2.948, -12.102], [-1.342, 2.407, -11.826], [-4.885, 5.208, -10.344], [-1.573, 5.147, -10.267], [-4.901, 3.245, -10.216], [-1.583, 3.203, -10.105], [-3.241, 0.574, -9.46], [-6.458, 0.58, -9.335], [-3.281, 2.556, -9.348], [-6.437, 2.547, -9.218], [-3.243, 5.204, -7.516], [-3.25, 3.215, -7.495], [-6.472, 5.192, -7.436], [-6.471, 3.219, -7.404], [-1.637, 0.612, -6.567], [-4.839, 0.614, -6.557], [-1.639, 2.599, -6.518], [-4.841, 2.597, -6.497], [-4.856, 0.007, -4.66], [-4.855, 3.254, -4.661], [-1.622, 0.006, -4.667], [-1.623, 3.251, -4.672], [0.0, 2.62, -3.74], [0.0, 0.64, -3.74], [-3.239, 2.62, -3.74], [-3.239, 0.64, -3.74], [-3.239, 0.008, -1.87], [-3.239, 3.253, -1.87], [0.0, 0.008, -1.87], [0.0, 3.253, -1.87], [-4.858, 2.62, -0.935], [-4.858, 0.64, -0.935], [-1.619, 2.62, -0.935], [-1.619, 0.64, -0.935], [-1.619, 0.008, 0.935], [-1.619, 3.253, 0.935], [-4.858, 0.008, 0.935], [-4.858, 3.253, 0.935], [-3.239, 2.62, 1.87], [-3.239, 0.64, 1.87], [0.0, 2.62, 1.87], [0.0, 0.64, 1.87], [0.0, 0.008, 3.74], [0.0, 3.253, 3.74], [-3.239, 0.008, 3.74], [-3.239, 3.253, 3.74], [-1.62, 2.617, 4.646], [-1.619, 0.64, 4.663], [-4.858, 2.623, 4.673], [-4.857, 0.639, 4.68], [-1.625, 5.223, 6.511], [-4.84, 5.224, 6.538], [-1.633, 3.244, 6.52], [-4.862, 3.235, 6.568], [-6.481, 0.621, 7.458], [-0.035, 2.604, 7.443], [-3.22, 0.618, 7.488], [-3.222, 2.596, 7.463], [-0.014, 5.208, 9.301], [-3.173, 5.211, 9.347], [-0.096, 3.221, 9.335], [-3.216, 3.229, 9.358], [-4.905, 2.648, 10.126], [-4.84, 0.684, 10.155], [-1.579, 0.582, 10.355], [-1.642, 2.561, 10.481], [-1.147, 4.595, 11.92], [-4.893, 0.427, 12.039], [-3.336, 3.28, 12.388], [-5.826, 3.298, 12.979], [-2.429, 0.992, 13.102], [-4.117, 4.66, 14.33], [-4.22, 2.025, 14.324], [-1.663, 3.387, 14.34], [-0.102, 0.723, 14.414], [-5.768, 3.372, 15.567], [-2.534, 0.78, 15.574], [-0.906, 4.686, 16.83], [-0.9, 2.07, 16.833], [-4.937, 0.756, 16.862], [-3.345, 3.368, 16.812], [-2.514, 0.774, 18.08], [-5.75, 3.378, 18.061], [-4.131, 2.082, 19.344], [-4.136, 4.684, 19.301], [-1.688, 3.371, 19.278], [-0.086, 0.762, 19.387], [-5.78, 3.413, 20.529], [-2.565, 0.728, 20.593]]}, "structure_relaxed_in_r2scan": {"lattice_angstrom": [[0.0, 5.226, 0.0], [-6.478, 0.0, 0.0], [-2.58, -0.026, 35.996]], "species": ["Cu", "Mg", "Cu", "Mg", "Cu", "Cu", "Cu", "Zn", "Mg", "Mg", "O", "O", "O", "O", "Zn", "Mg", "Zn", "O", "Zn", "O", "O", "O", "Zn", "Zn", "Zn", "O", "Zn", "O", "Zn", "O", "Zn", "O", "Zn", "O", "Zn", "O", "Zn", "O", "Zn", "O", "Zn", "O", "Zn", "O", "Zn", "O", "Zn", "O", "Zn", "O", "Zn", "O", "Zn", "O", "Zn", "O", "Zn", "Zn", "O", "O", "O", "Zn", "O", "Zn", "Zn", "Mg", "O", "O", "Mg", "O", "O", "Zn", "Cu", "Mg", "Cu", "Cu", "Cu", "Cu", "Cu", "Mg", "Mg", "Cu", "Cu", "Cu", "Cu", "Mg", "Mg", "Cu", "Cu", "Cu", "Cu", "Mg", "Mg", "Cu", "Cu"], "cartesian_positions_angstrom": [[-4.834, 2.068, -14.23], [-0.71, 3.465, -14.208], [-4.854, 4.691, -14.084], [-2.45, 0.811, -13.899], [-3.12, 3.448, -13.057], [-6.45, 0.749, -12.838], [-5.361, 3.048, -12.105], [-1.347, 2.437, -11.839], [-4.88, 5.216, -10.333], [-1.578, 5.165, -10.305], [-4.899, 3.257, -10.201], [-1.59, 3.222, -10.093], [-3.235, 0.588, -9.451], [-6.464, 0.593, -9.34], [-3.28, 2.574, -9.345], [-6.444, 2.558, -9.229], [-3.24, 5.212, -7.529], [-3.248, 3.227, -7.475], [-6.473, 5.194, -7.453], [-6.47, 3.222, -7.405], [-1.634, 0.618, -6.564], [-4.839, 0.619, -6.557], [-1.636, 2.604, -6.521], [-4.842, 2.602, -6.5], [-4.855, 0.008, -4.671], [-4.856, 3.256, -4.656], [-1.622, 0.007, -4.676], [-1.622, 3.252, -4.667], [0.0, 2.62, -3.74], [0.0, 0.64, -3.74], [-3.239, 2.62, -3.74], [-3.239, 0.64, -3.74], [-3.239, 0.008, -1.87], [-3.239, 3.253, -1.87], [0.0, 0.008, -1.87], [0.0, 3.253, -1.87], [-4.858, 2.62, -0.935], [-4.858, 0.64, -0.935], [-1.619, 2.62, -0.935], [-1.619, 0.64, -0.935], [-1.619, 0.008, 0.935], [-1.619, 3.253, 0.935], [-4.858, 0.008, 0.935], [-4.858, 3.253, 0.935], [-3.239, 2.62, 1.87], [-3.239, 0.64, 1.87], [0.0, 2.62, 1.87], [0.0, 0.64, 1.87], [0.0, 0.008, 3.74], [0.0, 3.253, 3.74], [-3.239, 0.008, 3.74], [-3.239, 3.253, 3.74], [-1.62, 2.617, 4.654], [-1.619, 0.641, 4.657], [-4.859, 2.622, 4.68], [-4.857, 0.639, 4.676], [-1.619, 5.229, 6.513], [-4.842, 5.231, 6.543], [-1.628, 3.251, 6.516], [-4.867, 3.243, 6.56], [-6.481, 0.633, 7.453], [-0.036, 2.616, 7.467], [-3.217, 0.626, 7.474], [-3.222, 2.605, 7.465], [-0.017, 5.231, 9.315], [-3.173, 5.229, 9.34], [-0.09, 3.24, 9.347], [-3.224, 3.253, 9.332], [-4.894, 2.668, 10.142], [-4.834, 0.703, 10.147], [-1.588, 0.609, 10.341], [-1.659, 2.59, 10.482], [-1.154, 4.617, 11.919], [-4.898, 0.44, 12.039], [-3.343, 3.278, 12.397], [-5.825, 3.334, 13.0], [-2.427, 1.006, 13.114], [-4.118, 4.672, 14.348], [-4.225, 2.025, 14.326], [-1.663, 3.408, 14.348], [-0.107, 0.722, 14.396], [-5.767, 3.366, 15.576], [-2.527, 0.784, 15.566], [-0.914, 4.684, 16.842], [-0.898, 2.063, 16.848], [-4.934, 0.754, 16.863], [-3.346, 3.368, 16.819], [-2.526, 0.764, 18.082], [-5.746, 3.373, 18.072], [-4.138, 2.079, 19.375], [-4.138, 4.667, 19.346], [-1.688, 3.354, 19.314], [-0.094, 0.746, 19.418], [-5.792, 3.385, 20.558], [-2.567, 0.727, 20.602]]}}], "notes_on_the_results": {"notes": ["in cell 1 one or more of the contact's atoms have at least four O neighbours, as in their oxide, which the mixed layer's thickness can miss; the barrier is that of this reacted interface", "in cell 1 the two interfaces together hold much more O than the semiconductor's formula gives, as the search could add and remove atoms; a real contact with less O to draw on could have another barrier", "at electron barriers under 0.37 eV the Fermi level is inside r²SCAN's own conduction band, whose electrons may hold the barrier up", "in its cell the two crystals have mixed, so the interface isn't abrupt: the barrier there is that of the mixed layer found, and not of the contact's own crystal and face, and the interface energy includes the heat of that reaction, as far as this thin cell and short search let it go", "the search could add or remove atoms at the chemical potentials given, as if from a reservoir, and the interface energy includes what that gained; had the two crystals been their only source, with pure elements left over, the same cells would give −0.90 J/m², or less if those elements reacted in turn"]}, "run_times": ["structure search with the learned potential PET-MAD, 3 runs (95 to 207 atoms): 588 to 967 s each on 16 vCPUs (AMD EPYC).", "r²SCAN relaxation in our DFT code (95 atoms): 131 s on 16 vCPUs (Intel Xeon).", "r²SCAN single point in our DFT code (95 atoms): 321 s on 16 vCPUs (Intel Xeon)."]}